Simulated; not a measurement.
{"formula": "Ag2Te", "space_group": "P2_12_12_1", "property": "electric field gradients and quadrupole couplings", "method": {"name": "r²SCAN", "program": "dft", "known_error": "In our tests on 74 crystals, 83 quadrupole couplings of various elements lay typically 10% from the measured ones, and within 25% four times in five, though small ones can be far off."}, "notes": ["The gradients are for atoms at rest. Vzz is the tensor's principal value of largest size. A site's number counts its element's sites in the structure's order.", "Spin–orbit coupling is left out, which can move the gradients at and beside Te. In our tests it moved some heavy elements' by next to nothing, and Bi's in Bi₂Se₃ by over half.", "The remaining notes are on the crystal's structure and ground state.", "r²SCAN puts Cu's and Ag's filled d levels too high, so such a compound's gap is typically 0.6 to 1.1 eV too narrow, and can close."], "caution": "Some of these results are doubtful; see the notes after them.", "values": {"sites": {"Ag1": {"Vzz_1e21_V_per_m2": 4.67, "asymmetry": 0.49, "Vzz_axis": "at 85° to its shortest bond (to Te)"}, "Ag2": {"Vzz_1e21_V_per_m2": -4.02, "asymmetry": 0.82, "Vzz_axis": "at 22° to its shortest bond (to Te)"}, "Te": {"Vzz_1e21_V_per_m2": 12.2, "asymmetry": 0.27}}}, "structure": {"cell": {"a": 4.503, "b": 7.761, "c": 7.94}, "sites": [["Ag", "4a", 0.1175, 0.1689, 0.0971], ["Ag", "4a", 0.1177, 0.1386, 0.7329], ["Te", "4a", 0.1021, 0.5352, 0.088]], "relaxed_in": "r²SCAN", "starting_structure": "a calculated one from the Alexandria database"}, "ground_state": {"method": "r²SCAN", "program": "dft", "energy_above_hull_meV_per_atom": 8, "magnetic_order": "none"}, "notes_on_the_results": {"notes": ["By Löwdin's projections, Ag1's d orbitals hold 9.89 electrons, and dxy + dx²−y² − (dxz + dyz)/2 − dz² is −0.01, with z along the axis of Vzz; Ag2's d orbitals hold 9.90 electrons, and dxy + dx²−y² − (dxz + dyz)/2 − dz² is +0.02, with z along the axis of Vzz. These counts move charge from anions to cations, so they compare only between sites with like neighbours, and to about 0.03 electron. A positive imbalance makes Vzz more positive, but uneven p orbitals, which aren't counted, often outweigh it.", "At Te, a coarser mesh of k-points may change the gradient by up to a quarter, or by 0.04 × 10²¹ V/m² where it is small.", "Where the asymmetry is near 1, Vzz's sign and axis say little.", "The remaining notes are on the crystal's structure and ground state.", "The crystal lies 8 meV per atom above another structure of this formula, one from our own calculations in space group P2_1/c."]}, "run_times": {"this_property": ["r²SCAN single point with electric field gradients, 2 runs (12 atoms): 19 s (320 k-points) and 27 s (686 k-points) on 16 vCPUs (AMD EPYC).", "r²SCAN single point (12 atoms, 320 k-points): 28 s on 16 vCPUs (AMD EPYC).", "Together these used 20 vCPU-minutes."]}}